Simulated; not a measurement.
{"material": "amorphous Al₆₄Hf₃₆ oxide", "nominal_atomic_percent": {"Al": 23.88, "Hf": 13.43, "O": 62.69}, "how_its_cells_were_made": "The learned potential PET-MAD-S 1.6 cooled 6 melts of about 100 atoms (starting temperature 4100 to 4300 K) at 89 to 95 K/ps, with its pressure corrected to DFT's, to 45% of their starting temperature, and then to 300 K in a few ps. VASP, in r²SCAN+rVV10 without spin, then relaxed each glass's atoms and volume at 0 K. Springs kept the hot anions from pairing. So fast a quench leaves more disorder than a real glass has, and the composition may really crystallise or unmix.", "cell": "Number 4 of 6. One cell's values scatter about the glass's.", "atoms_in_the_cell": {"Al": 24, "Hf": 14, "O": 64}, "structure": {"method": "A learned potential's quench, last relaxed in r²SCAN+rVV10 by our DFT code.", "cubic_cell_side_angstrom": 10.519, "positions_angstrom": {"Al": [[0.31, 7.46, 3.44], [5.42, 9.84, 1.56], [7.51, 7.75, 0.2], [3.69, 1.05, 9.98], [8.77, 2.84, 3.13], [4.43, 8.27, 4.25], [6.9, 4.47, 6.51], [9.23, 3.12, 8.02], [10.46, 8.08, 7.43], [5.66, 5.55, 3.65], [3.85, 1.38, 6.82], [6.26, 5.54, 9.69], [3.27, 7.62, 7.05], [7.84, 6.78, 7.62], [0.5, 1.54, 0.57], [3.18, 2.5, 4.1], [9.93, 5.89, 9.79], [5.95, 2.68, 8.89], [9.63, 8.77, 1.11], [1.64, 8.04, 9.95], [0.73, 1.65, 3.41], [2.68, 3.61, 10.29], [8.15, 5.18, 1.86], [4.27, 4.32, 6.5]], "Hf": [[4.91, 8.39, 9.44], [0.7, 0.35, 8.31], [3.97, 6.22, 1.34], [7.79, 0.53, 9.48], [6.14, 0.86, 4.13], [5.66, 2.78, 1.42], [6.46, 9.52, 6.77], [0.73, 4.42, 1.9], [8.02, 7.71, 4.55], [9.1, 1.03, 5.65], [2.42, 9.57, 1.95], [1.51, 5.3, 7.82], [9.68, 4.78, 5.25], [1.63, 9.91, 5.3]], "O": [[2.63, 4.91, 0.97], [7.16, 5.99, 0.63], [1.45, 7.29, 6.98], [7.49, 3.47, 2.02], [10.21, 4.41, 8.67], [1.56, 8.73, 3.56], [2.99, 8.36, 8.76], [9.38, 4.61, 3.21], [5.03, 8.11, 7.39], [10.01, 2.66, 4.56], [7.9, 5.91, 5.86], [1.1, 6.21, 2.61], [4.35, 9.54, 2.99], [1.8, 3.19, 3.26], [6.17, 9.89, 8.81], [1.08, 3.16, 0.28], [5.62, 3.44, 7.28], [7.07, 5.26, 8.12], [10.51, 9.67, 6.55], [1.45, 0.76, 1.88], [1.95, 0.88, 9.76], [4.7, 6.36, 9.97], [8.19, 9.54, 0.39], [10.02, 2.17, 2.07], [9.87, 0.93, 9.87], [6.21, 1.48, 10.35], [5.93, 8.32, 0.89], [6.9, 7.45, 9.09], [5.12, 4.67, 2.21], [5.71, 3.92, 10.12], [7.99, 0.33, 7.39], [0.83, 4.6, 6.12], [0.42, 8.97, 8.9], [6.36, 0.63, 2.18], [9.61, 4.95, 0.78], [6.05, 8.25, 4.89], [4.36, 6.77, 3.34], [10.47, 0.28, 4.34], [2.4, 0.91, 4.26], [4.77, 2.26, 3.38], [7.79, 2.52, 8.83], [2.98, 7.9, 0.82], [7.66, 10.12, 4.89], [9.26, 7.34, 0.18], [5.15, 0.49, 5.93], [10.2, 1.79, 7.29], [2.75, 3.94, 8.59], [1.14, 6.36, 9.64], [8.04, 8.24, 6.62], [9.97, 6.91, 4.88], [7.63, 2.09, 4.34], [0.81, 8.95, 0.86], [2.35, 0.42, 6.98], [4.11, 10.15, 0.39], [9.33, 8.28, 2.82], [9.52, 6.75, 8.12], [3.76, 2.44, 0.53], [7.28, 6.22, 3.27], [3.47, 2.86, 5.83], [5.55, 4.82, 5.26], [8.45, 3.55, 6.44], [4.45, 1.56, 8.47], [3.46, 5.81, 6.92], [3.26, 8.6, 5.51]]}}, "density": {"method": "The volume that VASP's r²SCAN+rVV10 gave after the learned potential's quench.", "known_error": "It was 4% from the measured density (root mean square) in 45 oxide glasses and dense films.", "g_per_cm3": 5.95}, "thermal_conductivity": {"method": "Calculated by the harmonic theory of Allen and Feldman, in r²SCAN+rVV10 without spin, by our plane-wave PAW DFT code. That relaxed the cell's atoms again at its volume, to 0.003 eV/Å, and found its force constants by perturbation theory, at 500 eV and Γ. They were interpolated to 4×4×4 wavevectors, with the long-ranged forces of the Born charges. A mode's diffusivity sums its couplings to the others by the heat flux, and we gave that sum's delta function a Gaussian's standard deviation of 1.4 meV, which is four spacings of the lower half of the modes. The modes have Bose–Einstein statistics, and the structure is frozen at every temperature. Anharmonicity, the long free paths of sound waves, any electrons' heat and a film's interfaces are left out.", "known_error": "It usually reads low, and it failed its check on films. For about 55 bulk oxide glasses at room temperature, it gave a median 0.8 of the measured value, and 0.65 to 1.1 for eight in ten. About a quarter of those were measured as diffusivities, which we multiplied by our own heat capacities. For 19 oxide and nitride films the median was 0.8 too, but that range was 0.5 to 1.6, and it predicted the changes between one laboratory's films no better than assuming none. In–Zn and In–Ga–Zn oxides read 0.45 to 0.75, and no oxide of Hf or Zr could be checked. Other temperatures are nearly unchecked, and the cold values can be much lower still, as Si₃N₄'s was at 100 K.", "at_300_k_w_per_m_k": 0.931, "along_x_y_and_z_at_300_k_w_per_m_k": [0.907, 0.9, 0.986], "by_temperature_w_per_m_k": {"100 K": 0.363, "150 K": 0.558, "200 K": 0.717, "250 K": 0.84, "300 K": 0.931, "400 K": 1.05, "500 K": 1.12, "600 K": 1.16}}, "dielectric_response": {"method": "Perturbation theory in r²SCAN+rVV10 by our DFT code, on a shifted 2×2×2 mesh, with the ions' part from the harmonic modes at Γ. One soft mode can dominate that part in a cell.", "known_error": "These weren't themselves checked against measurements. In 356 oxide cells both constants were a median 2% above those of a method in VASP, whose static constant erred by about 25% against measured oxides. That one was 1.6 to 1.8 times too high for five of nine films with much La or Zr, and only 0.4 to 0.6 of the four highest measured constants, those of Nb₂O₅, SrTa₂O₆, LaLuO₃ and a bismuth borate.", "electronic_dielectric_constant": 3.44, "static_dielectric_constant": 11.4, "mean_born_charges_e": {"Al": 2.88, "Hf": 4.65, "O": -2.1}}, "run_times": ["r²SCAN+rVV10 relaxation, perturbation theory with a field and Allen–Feldman sums in our DFT code (102 atoms): 526 s on 16 vCPUs (AMD EPYC)."]}